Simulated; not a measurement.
{"formula": "Sr2La2CuMnO8", "space_group": "P4/mmm", "property": "relaxed structure and formation energy", "method": {"name": "r²SCAN+U (U = 1.7 eV on Mn)", "program": "dft", "known_error": "On oxides and halides with a U in our tests, it missed measured formation enthalpies by 0.03 eV per atom and volumes by 1% on average. Its competing phases and elements may have used any of our builds. Put on one zero, their energies agreed within 0.13 meV per atom in nine of ten, but about one magnetic run in fifty ended in another state."}, "notes": ["A learned potential took the relaxation's first steps, and DFT finished it. No distortion of lower symmetry was looked for, except any that an order of spins or orbitals brings, so the crystal may be unstable against one.", "The hull is built from a list of measured and predicted phases of these elements, in the same method. Most of those were relaxed by a learned potential and then loosely by DFT, which in a few left the potential's cell as it was.", "The energies of the metals with a U, and of O₂, F₂ and Cl₂, each have a shift that is fitted to measured formation enthalpies.", "The states at the Fermi level are averaged over about 0.1 eV.", "A label such as O1 counts that element's sites, in the structure's order.", "Our list of phases has no other structure of this formula, so none was compared.", "The relaxed crystal is itself among the listed phases, one from the Materials Project.", "r²SCAN binds monovalent Cu in oxides too weakly against divalent Cu and the metal, by about 0.1 eV for each Cu atom in our test against measurement. So it makes Cu₂O unstable against CuO and Cu, though the real one is stable.", "r²SCAN+U can choose the wrong magnetic order, or give one to a crystal that really has none."], "caution": "Some of these results are doubtful; see the notes after them.", "structure": {"cell": {"a": 3.861, "c": 12.412}, "sites": [["Sr", "2g", 0, 0, 0.3623], ["La", "2h", 0.5, 0.5, 0.1429], ["Cu", "1a", 0, 0, 0], ["Mn", "1d", 0.5, 0.5, 0.5], ["O", "2e", 0, 0.5, 0.5], ["O", "2f", 0, 0.5, 0], ["O", "2g", 0, 0, 0.1664], ["O", "2h", 0.5, 0.5, 0.3318]], "relaxed_in": "r²SCAN+U (U = 1.7 eV on Mn)", "before_relaxation": {"source": "a calculated one from the Alexandria database", "space_group": "P4/mmm", "cell": {"a": 3.883, "c": 12.707}, "sites": [["Sr", "2g", 0, 0, 0.3587], ["La", "2h", 0.5, 0.5, 0.141], ["Cu", "1a", 0, 0, 0], ["Mn", "1d", 0.5, 0.5, 0.5], ["O", "2e", 0, 0.5, 0.5], ["O", "2f", 0, 0.5, 0], ["O", "2g", 0, 0, 0.1611], ["O", "2h", 0.5, 0.5, 0.3184]]}}, "values": {"formation_energy_eV_per_atom": -2.81, "energy_above_hull_meV_per_atom": 42, "band_gap_eV": 0.0, "states_at_fermi_level_per_eV_per_atom": 0.07, "unenhanced_sommerfeld_coefficient_mJ_per_K2_per_mol_of_atoms": 0.17, "density_g_per_cm3": 6.28, "volume_Å3_per_atom": 13.22, "magnetic_order": "antiferromagnetic", "kind_of_order_is_decided_in_this_method": true, "net_moment_μB_per_formula_unit": 0.0, "dimensions_of_bonding": 3, "is_polar": false, "nearest_neighbours_Å": {"Cu–O": 1.93, "Mn–O": 1.93, "La–O": 2.35, "Sr–O": 2.43}, "neighbours": {"Sr": "9 O (1 at 2.43, 4 at 2.58 and 4 at 2.76 Å)", "La": "9 O (1 at 2.35, 4 at 2.62 and 4 at 2.75 Å)", "Cu": "6 O (4 at 1.93 and 2 at 2.07 Å) [CuO₆ octahedron]", "Mn": "6 O (4 at 1.93 and 2 at 2.09 Å) [MnO₆ octahedron]", "O1": "2 Mn at 1.93 Å (180° apart) and 4 Sr at 2.58 Å", "O2": "2 Cu at 1.93 Å (180° apart) and 4 La at 2.62 Å", "O3": "1 Cu at 2.07 Å, 1 Sr at 2.43 Å and 4 La at 2.75 Å", "O4": "1 Mn at 2.09 Å, 1 La at 2.35 Å and 4 Sr at 2.76 Å"}, "shortest_distances_of_other_pairs_Å": {"Sr–Mn": 3.22, "La–Cu": 3.26, "Sr–Sr": 3.42, "La–La": 3.55, "Sr–La": 3.86, "Cu–Cu": 3.86, "Mn–Mn": 3.86}, "lowest_mixture_of_other_formulas": [{"formula": "Sr4CuMn2O9", "space_group": "P1", "share_of_atoms": 0.571, "formation_energy_eV_per_atom": -2.514, "structure_is_from": "the Materials Project"}, {"formula": "La4CuO7", "space_group": "C2/m", "share_of_atoms": 0.429, "formation_energy_eV_per_atom": -3.303, "structure_is_from": "Alexandria"}], "energy_above_that_mixture_meV_per_atom": 42}, "notes_on_the_results": {"notes": ["Through its 9 O, Sr shares faces with 5 Sr and 4 Mn, edges with 4 La, and corners with 8 Sr and 1 Cu. Through its 9 O, La shares faces with 5 La and 4 Cu, edges with 4 Sr, and corners with 8 La and 1 Mn. Through its 6 O, Cu shares faces with 8 La, and corners with 2 Sr and 4 Cu (Cu–O–Cu 180°). Through its 6 O, Mn shares faces with 8 Sr, and corners with 2 La and 4 Mn (Mn–O–Mn 180°).", "The formation energy is relative to fcc Sr (ferromagnetic in r²SCAN, unlike the real metal; the moments lower that metal by about 8 meV per Sr atom), double hcp La, fcc Cu, Mn's fitted energy and O₂'s fitted energy.", "In its magnetic order, a distortion strains the crystal by up to 0.5%, which is averaged out in the structure that is given.", "Occupations of the d shells' natural orbitals, out of 1 for each spin, with U = 1.7 eV on Mn: Mn, majority 1.00 × 3, 0.68, 0.66 and minority 0.23, 0.21, 0.11, 0.09 × 2.", "The electrons with a U may settle in several states, and this is the lowest that a search found in this cell.", "The crystal comes out as a metal with its U, which suits insulators: a U favours moments, and an order of charges or orbitals that would open a gap can be missed."]}, "run_times": {"relaxation_and_ground_state": ["The learned potential PET-OMat, first guess at the structure, which DFT may not use (14 atoms): 11 s on 4 vCPUs (Intel Xeon).", "r²SCAN+U single point, 11 runs (spin-polarised): from 14 s (14 atoms, 64 k-points, light settings) to 43 s (28 atoms, 32 k-points, light settings) on 4 vCPUs, summing to 5.3 min.", "r²SCAN+U single point, 25 runs (spin-polarised): from 13 s (28 atoms, 64 k-points, light settings) to 96 s (56 atoms, 128 k-points) on 16 vCPUs (AMD EPYC), summing to 12 min.", "r²SCAN+U search for the lowest filling of the orbitals (14 atoms, 16 k-points, spin-polarised, light settings): 2.4 min on 4 vCPUs (AMD EPYC).", "r²SCAN+U search for the lowest filling of the orbitals (56 atoms, 8 k-points, spin-polarised, light settings): 33 s on 16 vCPUs (AMD EPYC).", "r²SCAN+U relaxation, 10 runs (spin-polarised): from 23 s (14 atoms, 196 k-points, 8 steps) to 6.7 min (56 atoms, 128 k-points, 9 steps) on 16 vCPUs, summing to 23 min.", "r²SCAN+U single point with band energies (56 atoms, 128 k-points, bands at 93 k-points, spin-polarised): 3.3 min on 16 vCPUs (AMD EPYC).", "Together these used 11 vCPU-hours."]}}